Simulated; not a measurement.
{"formula": "Cu3Mo2O10", "space_group": "P2_1/c", "property": "effective masses", "method": {"name": "r²SCAN without spin–orbit coupling or phonons, as the bare bands' conductivity masses, averaged over each edge's carriers at 300 K", "program": "The DFT code and BoltzTraP2 26.3.1", "known_error": "We have no test on magnets, whose masses depend strongly on the functional."}, "notes": ["A carrier's mass is the harmonic mean over directions.", "The distance to the next band is the least at one k-point, among the states within 0.1 eV of the edge.", "A density-of-states mass is that of one band with both spins which would hold as many carriers.", "The moments are held in their order, which a real crystal may have lost at 300 K. Another order, even of nearly the same energy, can halve or double a heavy mass.", "Coordinates of k are in the reciprocal axes of the conventional cell.", "The remaining notes are on the crystal's structure and ground state.", "r²SCAN can choose the wrong magnetic order, or give one to a crystal that really has none."], "caution": "Some of these results are doubtful; see the notes after them.", "values": {"electron_mass_mₑ": 2.9, "electron_masses_by_direction_mₑ": {"at 11° from the normal to the ab plane": 1.6, "at 11° from a": 3.5, "along b": 8.7}, "electron_density_of_states_mass_mₑ": 1.9, "effective_density_of_conduction_states_at_300_K_per_cm3": 6.5e+19, "conduction_bottom_at": "zone-boundary point k = (0.5, 0, 0)", "distance_to_the_next_conduction_band_of_its_spin_eV": 0.0, "distance_to_the_conduction_bottom_of_the_other_spin_eV": 0.15, "hole_mass_mₑ": 3.0, "hole_masses_by_direction_mₑ": {"at 3° from the normal to the ab plane": 1.3, "at 3° from a": 6.2, "along b": 9.8}, "hole_density_of_states_mass_mₑ": 2.0, "effective_density_of_valence_states_at_300_K_per_cm3": 7.3e+19, "valence_top_at": "Γ", "distance_to_the_next_valence_band_of_its_spin_eV": 0.0, "distance_to_the_valence_top_of_the_other_spin_eV": 0.36}, "structure": {"cell": {"a": 5.393, "b": 13.6, "c": 7.559, "beta": 131.73}, "sites": [["Cu", "2a", 0, 0, 0], ["Cu", "4e", 0.3392, 0.0702, 0.5388], ["Mo", "4e", 0.4766, 0.6535, 0.4266], ["O", "4e", 0.0961, 0.6141, 0.1485], ["O", "4e", 0.1831, 0.1229, 0.056], ["O", "4e", 0.2476, 0.5181, 0.8154], ["O", "4e", 0.4696, 0.0928, 0.8413], ["O", "4e", 0.4779, 0.7213, 0.9566]], "relaxed_in": "r²SCAN", "starting_structure": "a calculated one from the Alexandria database"}, "ground_state": {"method": "r²SCAN", "program": "dft", "energy_above_hull_meV_per_atom": 65, "magnetic_order": "ferromagnetic", "kind_of_order_is_decided_in_this_method": false}, "notes_on_the_results": {"notes": ["The gap of these bands, 0.33 eV, is well under HSE06's, 0.90, so their edges may be other states than the real ones, or have other shapes.", "The real crystal may be a metal, without these band edges.", "The remaining notes are on the crystal's structure and ground state.", "The magnetic order is undecided, since the lowest states are too close to rank with confidence.", "The gap depends on the order: in r²SCAN and on the same k-points, another state, with opposed spins and no net moment, has a gap that is 0.15 eV wider.", "In r²SCAN, a gap as narrow as this crystal's is often half the real one, or less."]}, "run_times": {"this_property": ["r²SCAN single point with band energies, 7 runs (30 atoms, 120 k-points, spin-polarised): from 68 s (bands at 52 k-points) to 2.4 min (bands at 289 k-points) on 16 vCPUs (AMD EPYC), summing to 11 min.", "BoltzTraP2, band interpolation and Boltzmann transport (30 atoms, 11 bands, 486 irreducible k-points): 5 s on 4 vCPUs (AMD EPYC).", "Together these used 3.1 vCPU-hours."]}}